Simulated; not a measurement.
{"formula": "AgGaP2S6", "space_group": "C2", "property": "Seebeck coefficient against doping and temperature", "of": {"carriers": "holes"}, "method": {"name": "Boltzmann equation at a constant relaxation time, on r²SCAN's bands with spin–orbit coupling and without rVV10", "program": "The DFT code and BoltzTraP2 26.3.1", "known_error": "In our only tests with gaps over 1 eV in r²SCAN, on three oxides and TiCoSb, whose gaps reach 2.2 eV, it fell short of all 14 measured coefficients, typically by a third."}, "notes": ["BoltzTraP2 interpolated the bands from 250 k-points that symmetry leaves distinct, and misses further points near the edges by about 2 meV.", "Each mass is that of one parabolic band with as many holes and the same conductivity or Seebeck coefficient.", "The values without an axis are for grains of all orientations side by side. In so low a symmetry the axes are the conductivity's principal ones, which are found anew at each doping and temperature.", "While one sign of carrier conducts, the coefficient depends on how the relaxation time changes with energy, and not on its length. The second set of values has scattering in proportion to the density of states, which in doped crystals missed measurements by more, nearly always falling short, and sometimes had the wrong sign.", "The highest power factor is sought among the dopings of 10¹⁷ to 10²¹ per cm³ that give the coefficient the carriers' own sign, and leave the Fermi level within 0.5 eV of the gap.", "Doping only moves the Fermi level in the static crystal's bands, which is crude at 10²¹ per cm³. Phonon drag and polarons are left out, and whether the crystal can be so doped or so heated isn't calculated.", "The remaining notes are on the crystal's structure and ground state.", "r²SCAN+rVV10 puts Cu's and Ag's filled d levels too high, so such a compound's gap is typically 0.6 to 1.1 eV too narrow, and can close."], "caution": "Some of these results are doubtful; see the notes after them.", "values": {"net_doping_per_cm3": [1e+18, 1e+19, 1e+20, 1e+21], "seebeck_coefficient_microvolt_per_K": {"300 K": [565, 370, 198, 87], "600 K": [695, 497, 304, 132], "900 K": [743, 552, 355, 167]}, "seebeck_coefficient_with_scattering_by_density_of_states_microvolt_per_K": {"300 K": [466, 271, 99, 13], "600 K": [590, 392, 201, 54], "900 K": [592, 464, 269, 95]}, "seebeck_coefficient_by_axis_microvolt_per_K": {"best conducting": {"300 K": [559, 363, 188, 69], "600 K": [677, 479, 286, 114], "900 K": [727, 534, 337, 149]}, "second": {"300 K": [567, 372, 201, 114], "600 K": [715, 518, 326, 154], "900 K": [763, 574, 377, 185]}, "third": {"300 K": [614, 422, 268, 82], "600 K": [726, 528, 329, 135], "900 K": [748, 567, 370, 181]}}, "conductivity_over_relaxation_time_1e18_per_ohm_m_s": {"300 K": [0.026, 0.26, 2.4, 17], "600 K": [0.018, 0.18, 1.7, 14], "900 K": [0.013, 0.13, 1.2, 10]}, "conductivity_over_relaxation_time_by_axis_1e18_per_ohm_m_s": {"best conducting": {"300 K": [0.049, 0.49, 4.5, 27], "600 K": [0.03, 0.3, 2.9, 20], "900 K": [0.02, 0.2, 1.9, 15]}, "second": {"300 K": [0.024, 0.24, 2.2, 19], "600 K": [0.018, 0.18, 1.7, 16], "900 K": [0.014, 0.14, 1.4, 13]}, "third": {"300 K": [0.0055, 0.055, 0.53, 5.7], "600 K": [0.0058, 0.058, 0.56, 4.5], "900 K": [0.0046, 0.045, 0.44, 3.7]}}, "undoped_seebeck_coefficient_microvolt_per_K": {"900 K": -335}, "undoped_seebeck_coefficient_with_scattering_by_density_of_states_microvolt_per_K": {"900 K": -706}, "undoped_seebeck_coefficient_by_axis_microvolt_per_K": {"best conducting": {"900 K": -392}, "second": {"900 K": -142}, "third": {"900 K": -558}}, "undoped_conductivity_over_relaxation_time_1e18_per_ohm_m_s": {"900 K": 0.0018}, "undoped_conductivity_over_relaxation_time_by_axis_1e18_per_ohm_m_s": {"best conducting": {"900 K": 0.0022}, "second": {"900 K": 0.0021}, "third": {"900 K": 0.0012}}, "undoped_carriers_of_each_sign_per_cm3": {"900 K": 3.9e+16}, "fermi_level_below_the_valence_band_top_eV": {"300 K": [-0.1, -0.04, 0.03, 0.14], "600 K": [-0.28, -0.16, -0.04, 0.11], "900 K": [-0.49, -0.31, -0.13, 0.07]}, "conductivity_mass_in_electron_masses": {"300 K": [1.1, 1.1, 1.2, 1.6], "600 K": [1.6, 1.6, 1.6, 2.1], "900 K": [2.2, 2.2, 2.3, 2.7]}, "seebeck_mass_in_electron_masses": {"300 K": [1.7, 1.8, 2.0, 3.1], "600 K": [2.4, 2.4, 2.4, 2.5], "900 K": [2.4, 2.4, 2.4, 2.4]}, "highest_power_factor_over_relaxation_time_1e10_W_per_m_K2_s": {"300 K": 14, "600 K": 25, "900 K": 30}, "doping_at_that_power_factor_per_cm3": {"300 K": 7e+20, "600 K": 6e+20, "900 K": 8e+20}, "seebeck_coefficient_at_that_power_factor_microvolt_per_K": {"300 K": 104, "600 K": 170, "900 K": 185}, "gap_of_these_bands_eV": 1.32}, "structure": {"cell": {"a": 6.043, "b": 10.476, "c": 6.781, "beta": 106.72}, "sites": [["Ag", "2a", 0, 0, 0], ["Ga", "2a", 0, 0.6658, 0], ["P", "4c", 0.0554, 0.3333, 0.1706], ["S", "4c", 0.2174, 0.5035, 0.2537], ["S", "4c", 0.2316, 0.6796, 0.7493], ["S", "4c", 0.2431, 0.3163, 0.7492]], "relaxed_in": "r²SCAN+rVV10", "starting_structure": "a calculated one, made by putting other elements into a structure from the Materials Project or the Crystallography Open Database and relaxing it with the learned potential PET-OMat"}, "ground_state": {"method": "r²SCAN+rVV10", "program": "dft", "energy_above_hull_meV_per_atom": 18, "magnetic_order": "none"}, "notes_on_the_results": {"notes": ["The bands have a gap of 1.32 eV, against a gap of 1.33 eV without spin–orbit coupling.", "Within 0.3 eV of their top, the valence bands have maxima at the zone-boundary point k = (0, 1, 0) (one valley). Here k is in the reciprocal axes of the conventional cell. Valleys with a barrier of under 15 meV between them count as one.", "At 900 K and light doping, the undoped crystal's own electrons and holes shrink the second set's values, which then hang on the gap.", "The undoped values hang on the gap, and the coefficient above all on the assumption that electrons and holes have the same relaxation time. At 900 K they hold only for a perfect crystal, since a real one's defects can outnumber so few carriers. At 300 and 600 K the gap is too wide for the sums to give them.", "The remaining notes are on the crystal's structure and ground state.", "The crystal lies 18 meV per atom above another structure of this formula, one built by analogy with a form of AgGaP₂Se₆, in space group Pbca."]}, "run_times": {"this_property": ["r²SCAN single point, 2 runs (10 atoms): 10 s (48 k-points) and 17 s (180 k-points) on 4 vCPUs (AMD EPYC).", "r²SCAN single point with band energies (10 atoms, 48 k-points, bands at 118 k-points): 10 s on 16 vCPUs (AMD EPYC).", "r²SCAN single point with band energies (10 atoms, 48 k-points, bands at 20 k-points): 11 s on 4 vCPUs (AMD EPYC).", "r²SCAN+SOC single point with band energies, 3 runs (10 atoms, 48 k-points): from 18 s (bands at 55 k-points) to 70 s (bands at 82 k-points) on 16 vCPUs (Intel Xeon), summing to 2.3 min.", "BoltzTraP2, band interpolation and Boltzmann transport (10 atoms, 8 bands, 250 irreducible k-points): 5 s on 4 vCPUs (Intel Xeon).", "BoltzTraP2, band interpolation and search for valleys (10 atoms, 8 bands, 250 irreducible k-points): 3 s on 4 vCPUs (Intel Xeon).", "Together these used 42 vCPU-minutes."]}}